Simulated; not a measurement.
{"defect": "a vacancy of O", "passivant": "2 F", "place": "1.8 Å into the amorphous Al₂O₃ from interface 1, the upper As-terminated (001) face of GaAs under Al₂O₃", "stack": "Al₂O₃ on As-terminated GaAs(001)", "series": ["the passivants of one O vacancy (at O189, a vacancy of O) in a stack of Al₂O₃ on As-terminated GaAs(001), by the passivant"], "model": "The clean cell has 242 atoms and is 11.3 × 11.3 Å in the plane. It repeats 19 Å of GaAs and 12 Å of amorphous Al₂O₃, with no vacuum. The cell is a periodic stack of 19 Å of GaAs(001), at its own r²SCAN lattice in the plane, and 12 Å of amorphous Al₂O₃, of about 3.1 g/cm³. The channel's two faces have 12 As–Al and 4 As–H bonds, and 4 As–As between their own atoms. The film has just enough oxygen to close every shell. The learned potentials NEP89 and PET-MAD melted the film and cooled it over about 110 ps, with restraints that kept the faces' chosen bonds, the layers and a small dipole, and kept it from crystallising. It was chosen from several such quenches for a clean gap and a weak field in the channel, in r²SCAN. r²SCAN made and undid 24 defects in it, to let it settle, and relaxed its atoms and its period. A real interface has many local structures, and this is only one model. Its faces' As was allowed to bond to the film's metal but not to O, which sets a large dipole. Eight As atoms there are threefold. In HSE06 the film's bands, and probably its defects' levels with them, lie 1.0 eV lower against the channel than on a cation-terminated (001) face, and the barrier for electrons is 0.4 eV in place of 1.4. Measured barriers are nearer the latter.", "method": "Plane-wave PAW DFT in our DFT code, with waves that fade out about a cutoff of 510 eV and end at 561, the one k-point (¼, ¼, ¼) and 0.01 eV of Gaussian smearing. The meta-GGA r²SCAN and the screened hybrid HSE06 each relaxed all the atoms, at a fixed lattice. The learned potential PET-MAD, which knows no charge, relaxed 56 starts of the bare defect and 106 with the passivant, and proposed their forms. Rough neutral single points, and then the relaxed states' orbitals, suggested which charges could be stable with the Fermi level between about -1.6 and 1.5 eV on HSE06's scale below. No charge past ±4 was tried, nor past ±2 in a cell that differs from the clean one only by an O atom or an added H. r²SCAN relaxed the likeliest forms, and any that were built by rule, with the charge +2, 0, −1 or −2 when bare and 0 with the passivant. In each charge that the bare defect or the passivated one held, it also relaxed any new form among the lowest two that another learned potential found from those forms and 32 or more distortions. For the bare and the passivated defect that search had two rounds, whose starts and forms are counted together, repeats included. The second had more and other distortions, and handed up to twice as many forms to r²SCAN. HSE06 relaxed the lowest of them, and further starts. Each charge's lowest state was then solved again with a free spin and a search for lower electronic states. A charge counts only if it stays at the defect, and its periodic images are removed by this study's own solution of Komsa and Pasquarello's model for layered dielectrics. The single points are only of the charges that HSE06 holds. So small a cell can't show a shallow level. A layer's band edges are calculated apart, in the same functional on a k-mesh, and lined up by the potential at its inner atoms. They are the bulk material's, and lack a thin layer's confinement, though a monolayer's are those of the lone sheet. A crystal's have r²SCAN's shift from spin–orbit coupling, which nothing else has, and a glass's lie in the tails of its bands. No energy has vibrations or temperature.", "known_errors": "Against 10 measured activation energies of H₂'s reaction with dangling bonds and of the H's loss, with zero-point terms, HSE06 was 0.35 eV off on average (16% of their size). That missed our marks, but beat predicting no change between like cases. The others' mean misses were: HISS 0.36 eV (17%), r²SCAN 0.39 eV (18%). At the Si and Ge of a channel, its barriers counted from H₂ in the gas were on average 0.33 eV too low (21%), and its energies to free an H atom 0.48 eV too high (18%). Some of the measured barriers count from H₂ dissolved in the oxide, which could move that first error by 0.1 eV (6%) either way. Those are all in Si, SiGe, SiC or SiO₂, and no other material's, passivant's or step's energy was checked. r²SCAN's anharmonic X–H stretches were on average 2.6% from 12 measured ones, some of them on free surfaces. That failed our check, as it did no better between like cases than predicting no change. Against 10 measured levels of dangling bonds at Si and SiC under SiO₂, HSE06 was 0.58 eV off on average (28% of the gap). That failed our check, as it did no better between like cases than predicting no change. On Si its +1/0 levels were on average 0.31 eV too low (28%), and its 0/−1 levels 0.13 eV too high (12%). On SiC those of a C adatom over a second-layer C, which may not be the measured centre, were 2.01 eV too high (62%). Against 46 measured levels of main-group defects in bulk crystals, placed in the middle of such stacks' channels, HSE06 gave a value for 43, and was 0.13 eV off on average (7% of the gap). That missed our marks, but beat predicting no change between like cases. Against 24 measured levels of transition metals placed likewise, HSE06 was 0.18 eV off on average (13% of the gap). That passed our check. Against 9 measured levels in insulators, which are less surely assigned, HSE06 gave a value for 7, and was 0.54 eV off on average (8% of the insulator's calculated gap), mostly too low. That missed our marks, but beat predicting no change between like cases. Against 36 measured valence offsets at insulators, HSE06 was 0.73 eV off on average (36% of their size), mostly too low. That missed our marks, but beat predicting no change between like cases. HSE06's isotropic hyperfine couplings were a median of 22% from 9 measured ones. That missed our marks, but beat predicting no change between like cases. This stack's HSE06 barrier for holes from GaAs into amorphous Al₂O₃, as a mean over its interfaces, is 1.01 eV (36%) over the median of 3 laboratories' measurements, which span 0.7 eV. This stack's HSE06 barrier for electrons from the valence edge of GaAs into amorphous Al₂O₃, as a mean over its interfaces, is 1.87 eV (54%) under the median of 2 laboratories' measurements. A 4×4 k-mesh moved r²SCAN's formation energies of seven defects by up to 0.03 eV (about 1%) in a stack on Si that is 12 Å wide, and a Si vacancy's by 0.18 eV (about 5%) in one of 11 Å. The search for forms had one round unless the method says two, and it can miss a lower one, above all in a glass. After one round, a harder search put some charge over 0.1 eV lower in r²SCAN in 18 of 70 random defects, by 0.55 eV on average (19% of those formation energies) and up to 1.3. After two, a third round did so in 8 of 50 others, by 0.47 eV on average (23% of those formation energies) and up to 1.0. A state with fewer than two unpaired electrons had our DFT code's light search for lower electronic states, and its standard one lowered none of 180 such states. In 139 defects, VASP's r²SCAN levels on the same structures differed by 0.02 eV on average (0.8% of the first layer's HSE06 gap). In 73 cases drawn at random, a wider search from another seed found a passivated form over 0.1 eV lower in r²SCAN for 21, by up to 3.44 eV (74% of its binding energy). In 69 cases, VASP's r²SCAN binding energy on the same structures differed by 0.03 eV on average (0.5%).", "notes": ["The lone interstitial: In HSE06's charge −1 it brings the new bond Al191–F243.", "Bare: No vacancy was annealed. An ionic glass can close up around an ionised one, so charge +2 may reach lower forms, which would raise its levels. In two bulk cells of amorphous IGZO, anneals gained 0.5 to 0.9 eV, though much of that may have been the glass's own ageing.", "Bare: The defect may have further levels in its own layer's wider gap, since a charge whose orbital lies in the bands of GaAs can't be kept on it here.", "Bare: A level within about 1 eV of an edge of amorphous Al₂O₃ may be that of a carrier which the glass traps by itself, beside the defect.", "Bare: At a level outside the gap of GaAs, one of the two charges would in time give its carrier to those bands. It stays at the defect here, since this thin cell's gap is wider or its own atoms hold it.", "With the passivant: No other charge was run, as no form had an orbital at the defect that could take one in that range. This cell can't show a shallow level.", "With the passivant: The defect may have further levels in its own layer's wider gap, since a charge whose orbital lies in the bands of GaAs can't be kept on it here."], "conventions": "Edges, levels and orbitals count from each functional's own valence edge of GaAs, where that layer comes nearest to the bare defect, though a lone interstitial inside that layer counts from the edge at its own place. A built-in field makes that edge vary with depth, which moves any energy that changes the charge. A binding energy is what it takes to remove the passivant, and a reaction energy is negative where passivation gives energy off. An energy at an edge or at mid-gap has the Fermi level there in GaAs, and each defect in its lowest held charge. Atoms keep their numbers in the clean stack, added ones follow those, and z runs across the layers. Each near atom is at its periodic image nearest the defect, so a bond may cross the cell's edge. An IAO charge is an atom's charge in our DFT code's intrinsic atomic orbitals.", "band_edges_eV": {"HSE06": {"GaAs": {"valence": 0.0, "conduction": 1.25}, "amorphous Al₂O₃": {"valence": -3.96, "conduction": 1.48}}, "HISS": {"GaAs": {"valence": 0.0, "conduction": 1.62}, "amorphous Al₂O₃": {"valence": -4.55, "conduction": 1.95}}, "TASK": {"GaAs": {"valence": 0.0, "conduction": 1.56}, "amorphous Al₂O₃": {"valence": -3.68, "conduction": 2.44}}, "r²SCAN": {"GaAs": {"valence": 0.0, "conduction": 0.85}, "amorphous Al₂O₃": {"valence": -3.32, "conduction": 1.05}}, "G₀W₀ from HSE06, in the bulk crystal, on HSE06's scale, with no like correction to the defect's levels": {"known_error": "G₀W₀'s edges aren't shown to be better than the hybrids'. It has no vertex terms or vibrations, its gap of Si is 1.41 eV, or 26% over the 1.12 measured at room temperature, and a start from r²SCAN made seven crystals' gaps 6 to 15% narrower.", "GaAs": {"valence": -0.58, "conduction": 0.91}}}, "binding_energy_eV": {"against 2 free F atoms": {"with both in charge 0": {"HSE06": 11.26, "HISS": 11.68, "r²SCAN": 11.92}, "at the valence edge": {"HSE06": 11.26, "HISS": 11.68, "r²SCAN": 11.92}, "at mid-gap": {"HSE06": 11.26, "HISS": 11.68, "r²SCAN": 11.92}, "at the conduction edge": {"HSE06": 11.26, "HISS": 11.68, "r²SCAN": 11.92}}, "against 2 separate atoms of interstitial F, as found at one place 5.4 Å into the amorphous Al₂O₃": {"at the valence edge, where HSE06 gives that the charge −1": {"HSE06": 3.08, "r²SCAN": 2.71}, "at mid-gap, where HSE06 gives that the charge −1": {"HSE06": 1.83, "r²SCAN": 1.86}, "at the conduction edge, where HSE06 gives that the charge −1": {"HSE06": 0.58, "r²SCAN": 1.01}}}, "reaction_energy_at_mid-gap_eV": {"exchanging atoms with F₂ molecules": {"HSE06": -9.71, "HISS": -10.39, "r²SCAN": -10.21}, "from 2 HF, giving off H₂": {"HSE06": -3.9, "HISS": -4.31, "r²SCAN": -4.58}}, "effect on the gap of GaAs": {"bare, it is neutral across the gap; with the passivant, it is neutral across the gap": ["HSE06", "HISS", "r²SCAN"]}, "lowest_held_charges_as_the_Fermi_level_rises_through_that_gap": {"bare": {"HSE06": ["0"], "HISS": ["0"], "TASK": ["0", "−1", "−2"], "r²SCAN": ["0"]}, "passivated": {"HSE06": ["0"], "HISS": ["0"], "r²SCAN": ["0"]}}, "charge_transition_levels_eV": {"bare": {"0/−1, which are never the lowest together in HSE06": {"HSE06": 1.51, "HISS": 1.68, "TASK": 1.43, "r²SCAN": 1.24}, "0/−2": {"HSE06": 1.47, "HISS": 1.67, "TASK": 1.44}, "−1/−2, which are never the lowest together in HSE06": {"HSE06": 1.42, "HISS": 1.67, "TASK": 1.44}}, "passivated": "No deep level was found."}, "agreement_of_the_functionals": {"spread_of_the_binding_energy_at_mid-gap": "0.66 eV, or 6% of HSE06's binding energy", "all_give_the_reaction_with_the_elements_one_sign": true, "all_give_one_effect_on_the_gap": true}, "bare_at_mid-gap_in_HSE06": [{"charge": "0", "net_spin_moment_mu_B": 0, "atoms": [{"atom": "Al119", "bonds_angstrom": {"O241": 1.815, "O164": 1.834, "O238": 1.867, "Al242": 2.576}, "bond_angles_degrees": [91.9, 93.9, 97.3, 113.5, 117.2, 135.5], "iao_charge": 0.89, "iao_charge_in_the_clean_stack": 1.36}, {"atom": "Al242", "bonds_angstrom": {"O155": 1.818, "O188": 1.872, "As100": 2.458, "Al119": 2.576}, "bond_angles_degrees": [89.3, 95.5, 110.7, 112.0, 112.5, 129.1], "iao_charge": 0.7, "iao_charge_in_the_clean_stack": 1.1}, {"atom": "Al192", "bonds_angstrom": {"O218": 1.765, "O164": 1.795, "O126": 1.869, "As103": 2.45}, "bond_angles_degrees": [96.2, 103.6, 112.2, 114.2, 114.3, 114.4], "iao_charge": 1.13, "iao_charge_in_the_clean_stack": 1.11}, {"atom": "O126", "bonds_angstrom": {"Al234": 1.755, "Al192": 1.869, "Al213": 1.998}, "bond_angles_degrees": [88.4, 129.9, 139.6], "iao_charge": -0.89, "iao_charge_in_the_clean_stack": -0.9}, {"atom": "Al152", "bonds_angstrom": {"O212": 1.738, "O168": 1.761, "O137": 1.774, "O167": 1.804}, "bond_angles_degrees": [88.9, 98.1, 101.8, 110.9, 111.0, 142.3], "iao_charge": 1.35, "iao_charge_in_the_clean_stack": 1.32}], "distances_across_the_defect_angstrom": {"Al119–Al242": 2.58, "Al119–Al192": 3.13, "Al242–Al192": 4.58}, "new_bonds_angstrom": {"Al119–Al242": 2.58, "O126–Al192": 1.87}, "broken_bonds_angstrom": {"O126–Al152": 2.78}, "largest_move_of_a_host_atom_angstrom": {"within 5 Å": 1.07, "beyond": 0.28}, "included_correction_for_periodic_images_eV": 0.0}], "passivated_in_HSE06": [{"charge": "0", "net_spin_moment_mu_B": 0, "atoms": [{"atom": "F243", "bonds_angstrom": {"Al119": 1.787, "Al242": 1.811}, "bond_angles_degrees": [119.6], "iao_charge": -0.5}, {"atom": "F244", "bonds_angstrom": {"Al119": 1.873, "Al226": 1.901}, "bond_angles_degrees": [96.7], "iao_charge": -0.5}, {"atom": "Al119", "bonds_angstrom": {"F243": 1.787, "O241": 1.791, "O164": 1.809, "F244": 1.873, "O238": 1.883}, "iao_charge": 1.4, "iao_charge_in_the_clean_stack": 1.36}, {"atom": "Al242", "bonds_angstrom": {"O155": 1.777, "F243": 1.811, "O188": 1.838, "As100": 2.358}, "bond_angles_degrees": [91.5, 99.6, 108.6, 111.4, 120.3, 122.4], "iao_charge": 1.14, "iao_charge_in_the_clean_stack": 1.1}, {"atom": "Al192", "bonds_angstrom": {"O218": 1.757, "O126": 1.827, "O164": 1.845, "As103": 2.53}, "bond_angles_degrees": [105.5, 107.2, 109.4, 109.8, 112.5, 112.5], "iao_charge": 1.16, "iao_charge_in_the_clean_stack": 1.11}, {"atom": "O126", "bonds_angstrom": {"Al234": 1.735, "Al192": 1.827, "Al152": 2.15}, "bond_angles_degrees": [110.3, 113.8, 135.6], "iao_charge": -0.9, "iao_charge_in_the_clean_stack": -0.9}, {"atom": "Al213", "bonds_angstrom": {"O168": 1.758, "As102": 2.35, "As103": 2.409}, "bond_angles_degrees": [106.8, 111.7, 140.0], "iao_charge": 0.73, "iao_charge_in_the_clean_stack": 0.83}, {"atom": "O132", "bonds_angstrom": {"Al141": 1.697, "Al231": 1.766}, "bond_angles_degrees": [134.2], "iao_charge": -0.94, "iao_charge_in_the_clean_stack": -0.92}], "distances_across_the_defect_angstrom": {"Al119–Al242": 3.11, "Al119–Al192": 3.23, "Al242–Al192": 5.09}, "new_bonds_angstrom": {"Al119–F243": 1.79, "Al119–F244": 1.87, "O126–Al192": 1.83, "Al226–F244": 1.9, "Al242–F243": 1.81}, "broken_bonds_angstrom": {"O126–Al213": 2.89, "O132–Al174": 2.55}, "largest_move_of_a_host_atom_angstrom": {"within 5 Å": 1.33, "beyond": 0.66}, "included_correction_for_periodic_images_eV": -0.02, "near_atoms_angstrom": {"F243": [-0.56, -0.17, -0.93], "F244": [0.42, 0.16, 1.09], "Al119": [-0.81, -1.15, 0.54], "Al242": [-0.89, 1.61, -0.89], "O164": [0.3, -2.57, 0.37], "O188": [0.28, 2.81, -0.13], "O241": [-1.17, -1.17, 2.29], "O155": [-2.45, 1.6, -0.04], "O238": [-2.65, -1.26, 0.14], "Al226": [0.07, 0.02, 2.95], "Al192": [2.08, -2.45, -0.1], "O218": [2.91, -1.15, 0.74], "Al165": [2.9, 0.44, 1.67], "O228": [-1.02, 1.34, 3.05], "Al144": [2.29, 2.7, 0.14], "O129": [1.85, -0.18, 3.09], "O186": [3.4, 1.34, -0.06], "O170": [2.26, 2.18, 1.95], "Al206": [-3.74, 0.29, 0.25], "As100": [-1.3, 1.65, -3.21], "As103": [2.17, -2.05, -2.6], "H105": [-3.39, -2.27, -1.79], "O126": [2.82, -4.06, 0.37], "O168": [4.72, -2.68, -0.49], "Al213": [4.18, -3.27, -2.05], "Al234": [2.21, -5.64, 0.74], "Al152": [4.93, -3.96, 0.77], "Al141": [-4.15, 0.81, 5.24], "Al231": [-2.13, 3.14, 6.05], "O132": [-3.2, 1.75, 6.28], "As102": [5.34, -5.2, -2.71]}}], "higher_forms_with_the_passivant": {"charge 0": {"HSE06": [{"eV_higher": 0.15, "net_spin_moment_mu_B": 0, "new_bonds_angstrom": {"Al119–F243": 1.69, "Al119–F244": 1.85, "O126–Al192": 1.84, "Al242–F244": 1.79}, "broken_bonds_angstrom": {"O126–Al213": 2.89}}], "r²SCAN": [{"eV_higher": 0.07, "net_spin_moment_mu_B": 0, "new_bonds_angstrom": {"Al119–F243": 1.78, "Al119–F244": 1.87, "O126–Al192": 1.86, "Al226–F244": 1.91, "Al242–F243": 1.8}, "broken_bonds_angstrom": {"O126–Al152": 2.79, "O132–Al174": 2.58}}, {"eV_higher": 0.18, "net_spin_moment_mu_B": 0, "new_bonds_angstrom": {"Al119–F243": 1.7, "Al119–F244": 1.85, "O126–Al192": 1.85, "Al242–F244": 1.79}, "broken_bonds_angstrom": {"O126–Al213": 2.92}}, {"eV_higher": 0.56, "net_spin_moment_mu_B": 0, "new_bonds_angstrom": {"Al119–O139": 1.88, "Al119–F243": 1.75, "Al192–F244": 1.9, "Al242–F243": 1.9, "Al242–F244": 2.07}, "broken_bonds_angstrom": {"Al135–O139": 2.88}}, {"eV_higher": 0.63, "net_spin_moment_mu_B": 0, "new_bonds_angstrom": {"Al119–F243": 1.86, "Al119–F244": 1.85, "Al192–F243": 1.89, "Al242–F244": 1.83}}, {"eV_higher": 0.69, "net_spin_moment_mu_B": 0, "new_bonds_angstrom": {"Al119–F243": 1.73, "Al192–F244": 1.73, "Al242–F243": 1.8}, "broken_bonds_angstrom": {"O172–Al190": 2.83}}]}}, "run_times": ["r²SCAN relaxation in our DFT code, 30 runs (241 to 243 atoms): 144 to 946 s each on 16 vCPUs (AMD EPYC, Intel Xeon, Intel Xeon 6975P-C).", "search of the defect's forms with the learned potential PET-MAD, 6 runs (241 to 243 atoms): 302 to 843 s each on 16 vCPUs (AMD EPYC, Intel Xeon).", "r²SCAN single point with a search for lower states in our DFT code, 4 runs (241 to 243 atoms): 100 to 263 s each on 32 vCPUs (AMD EPYC, AMD EPYC 9755).", "r²SCAN rough single points on the proposed forms in our DFT code, 22 runs (241 to 243 atoms): 124 to 574 s each on 16 vCPUs (AMD EPYC, AMD EPYC 9755, Intel Xeon, Intel Xeon 6975P-C, Intel Xeon Platinum 8259CL).", "relaxations with a learned potential, and not DFT, 7 runs (241 to 243 atoms): 6 to 19 s each on one shared H100.", "HSE06 relaxation in our DFT code (242 atoms): 32 s on one H200.", "HSE06 single point with a search for lower states in our DFT code (242 atoms): 48 s on one H200.", "HSE06 relaxation in our DFT code, 6 runs (241 to 243 atoms): 286 to 3,402 s each on 32 vCPUs (AMD EPYC, Intel Xeon).", "HSE06 single point with a search for lower states in our DFT code, 4 runs (241 to 243 atoms): 889 to 1,633 s each on 32 vCPUs (AMD EPYC, Intel Xeon).", "HISS single point with a search for lower states in our DFT code, 3 runs (241 atoms): 944 to 1,580 s each on 32 vCPUs (AMD EPYC, Intel Xeon).", "HISS single point with a search for lower states in our DFT code (242 atoms): 74 s on one H200.", "TASK single point with a search for lower states in our DFT code, 4 runs (241 to 242 atoms): 99 to 400 s each on 32 vCPUs (AMD EPYC, Intel Xeon).", "r²SCAN relaxation in our DFT code, 11 runs (242 to 243 atoms): 13 to 18 s each on one H100.", "r²SCAN single point with a search for lower states in our DFT code (243 atoms): 14 s on one H100.", "HSE06 relaxation in our DFT code, 2 runs (243 atoms): 21 s each on one H100.", "HSE06 single point with a search for lower states in our DFT code (243 atoms): 48 s on one H100.", "HISS single point with a search for lower states in our DFT code (243 atoms): 62 s on one H100."]}